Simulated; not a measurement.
{"formula": "CsRbAgP", "space_group": "Ama2", "property": "electric field gradients and quadrupole couplings", "method": {"name": "r²SCAN+rVV10", "program": "dft", "known_error": "In our tests on 74 crystals, 83 quadrupole couplings of various elements lay typically 10% from the measured ones, and within 25% four times in five, though small ones can be far off."}, "notes": ["The gradients are for atoms at rest. Vzz is the tensor's principal value of largest size. A coupling is the size of eQVzz/h, for the isotope's tabulated quadrupole moment Q (Stone, IAEA, INDC(NDS)-0833, 2021).", "The remaining notes are on the crystal's structure and ground state.", "The gap in r²SCAN+rVV10 is typically 20 to 30% too narrow, by our tests."], "values": {"sites": {"Cs": {"Vzz_1e21_V_per_m2": -6.43, "asymmetry": 0.06, "isotope": "133Cs", "quadrupole_coupling_size_MHz": 0.533, "highest_NQR_line_MHz": 0.114}, "Rb": {"Vzz_1e21_V_per_m2": -3.82, "asymmetry": 0.2, "Vzz_axis": "along its bonds to Cs and P", "isotope": "87Rb", "quadrupole_coupling_size_MHz": 12.3, "highest_NQR_line_MHz": 6.21}, "Ag": {"Vzz_1e21_V_per_m2": -23.3, "asymmetry": 0.08}, "P": {"Vzz_1e21_V_per_m2": -2.75, "asymmetry": 0.5}}}, "structure": {"cell": {"a": 6.175, "b": 7.91, "c": 10.572}, "sites": [["Cs", "4b", 0.25, 0.1419, 0], ["Rb", "4b", 0.25, 0.1425, 0.3406], ["Ag", "4a", 0, 0, 0.6726], ["P", "4b", 0.25, 0.2391, 0.6672]], "relaxed_in": "r²SCAN+rVV10", "starting_structure": "a calculated one from the Open Quantum Materials Database"}, "ground_state": {"method": "r²SCAN+rVV10", "program": "dft", "energy_above_hull_meV_per_atom": 9, "magnetic_order": "none"}, "run_times": {"this_property": ["r²SCAN+rVV10 single point with electric field gradients (8 atoms, 144 k-points): 31 s on 4 vCPUs (Intel Xeon)."]}}